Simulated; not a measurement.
{"formula": "MgCr2SnSe6", "space_group": "R3", "property": "band gap and magnetic moments under pressure", "method": {"name": "r²SCAN, from cells of slightly less and more volume with the shape and atoms relaxed, at 0 K", "program": "dft", "known_error": "In our tests of r²SCAN on nine mostly stiff crystals without moments, the gap's dE/d ln V was on average 1.0 eV from the measured one and its dE/dP 7 meV per GPa, though a soft crystal's error per GPa can be many times that, and those tests say nothing of a magnet's slopes."}, "notes": ["The slopes leave out spin–orbit coupling, which can change them.", "The remaining notes are on the crystal's structure and ground state.", "With spin–orbit coupling a gap in r²SCAN is usually too narrow, so it needn't be nearer the real one than the gap without.", "r²SCAN can choose the wrong magnetic order, or give one to a crystal that really has none."], "caution": "Some of these results are doubtful; see the notes after them.", "values": {"gap_slope_with_pressure_meV_per_GPa": 16.8, "gap_slope_with_log_volume_eV": -1.2, "least_direct_gap_slope_with_log_volume_eV": -0.92, "log_moment_slope_with_log_volume": 0.59, "hydrostatic_bulk_modulus_GPa": 71.5}, "structure": {"cell": {"a": 6.59, "c": 17.684}, "sites": [["Mg", "3a", 0, 0, 0], ["Cr", "3a", 0, 0, 0.2018], ["Cr", "3a", 0, 0, 0.7013], ["Sn", "3a", 0, 0, 0.5048], ["Se", "9b", 0.0403, 0.3481, 0.2746], ["Se", "9b", 0.0426, 0.6879, 0.7731]], "relaxed_in": "r²SCAN", "starting_structure": "a calculated one from the Alexandria database"}, "ground_state": {"method": "r²SCAN", "program": "dft", "energy_above_hull_meV_per_atom": 82, "band_gap_eV": 0.6, "band_gap_with_spin_orbit_eV": 0.49, "magnetic_order": "ferromagnetic"}, "notes_on_the_results": {"notes": ["With 2% less and more volume (steps of 0.02 in ln V), and the shape and atoms relaxed, in the same magnetic order, the pressure changes by +1.50 and −1.36 GPa, which is a bulk modulus of 71.5 GPa. Each 1% of volume changes a by 0.31% and c by 0.38%.", "The r²SCAN gap changes by +22 meV when squeezed and by −26 meV when stretched, so dE/d ln V is −1.20 eV and dE/dP is 16.8 meV per GPa.", "The least direct gap changes by +18 meV when squeezed and by −19 meV when stretched, so its dE/d ln V is −0.92 eV and its dE/dP is 12.9 meV per GPa.", "The integral of the spin density's size, which is 0.74 μB per atom, changes by −1.15% when squeezed and by +1.20% when stretched, so d ln m/d ln V is 0.59. The net moment doesn't change.", "A slope of under 1 eV in the volume is within the method's error, so even its sign is unsure.", "The remaining notes are on the crystal's structure and ground state.", "Without a U, the gap in r²SCAN of a compound with moments on an open d shell can be several times too narrow."]}, "run_times": {"this_property": ["r²SCAN relaxation in a fixed cell, 5 runs (10 atoms, 6×6×6 k-mesh, spin-polarised): from 17 s (1 step) to 42 s (5 steps) on 16 vCPUs (AMD EPYC), summing to 2.8 min.", "r²SCAN single point with band energies, 3 runs (10 atoms, 6×6×6 k-mesh, bands at 41 k-points, spin-polarised): 16 to 18 s each on 16 vCPUs (AMD EPYC), summing to 52 s.", "Together these used 58 vCPU-minutes."]}}